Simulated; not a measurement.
{"formula": "CsLiPuTe3", "space_group": "Cmcm", "property": "magnetic ordering temperature, exchange couplings and magnons", "method": {"name": "r²SCAN+rVV10 fit to collinear orders' energies, with a classical Monte Carlo", "program": "The DFT code and UppASD 6.0.2", "known_error": "Our tests had too few crystals with such spins to give its error."}, "notes": ["The couplings are from the energies of collinear orders, with the relaxed crystal held. 12 runs were made, in cells of up to 24 atoms. The k-meshes have 24 to 81 points.", "The Curie–Weiss temperature is much rougher than an ordering temperature, and can have the wrong sign where couplings compete.", "With the same couplings, quantum spins S would have mean-field and Curie–Weiss temperatures (S + 1)/S times as large as these classical ones.", "The remaining notes are on the crystal's structure and ground state.", "A partly filled 5f shell has several states in r²SCAN, and a calculation can end in one that is up to 0.1 eV per atom above the lowest, with another gap and another ranking of the magnetic orders.", "The ground state's band edges weren't searched for again with spin–orbit coupling, so its gap with that may be too wide. The ground state's two gaps alone don't show whether spin–orbit coupling has inverted the bands.", "r²SCAN+rVV10 can choose the wrong magnetic order, or give one to a crystal that really has none."], "caution": "Some of these results are doubtful; see the notes after them.", "values": {"neel_temperature_K": null}, "structure": {"cell": {"a": 4.568, "b": 16.092, "c": 11.713}, "sites": [["Cs", "4c", 0, 0.2559, 0.25], ["Li", "4c", 0, 0.5399, 0.25], ["Pu", "4a", 0, 0, 0], ["Te", "4c", 0, 0.9453, 0.25], ["Te", "8f", 0, 0.377, 0.5455]], "relaxed_in": "r²SCAN+rVV10", "starting_structure": "a calculated one from the Open Quantum Materials Database"}, "ground_state": {"method": "r²SCAN+rVV10", "program": "dft", "energy_above_hull_meV_per_atom": 33, "magnetic_order": "antiferromagnetic"}, "notes_on_the_results": {"notes": ["The fit is too poor for any of the figures below to be given as a value. Such a misfit comes from couplings of more than two spins, from orbitals that are filled differently in different orders, or from longer couplings than could be fitted.", "They are fitted to E = −Σ J e·e over pairs of unit vectors, so a positive J favours parallel spins. There are 4 couplings, out to 8.4 Å, which take in those of longer bonds. Of the couplings, 2 are too small to tell from none, and taken as none. The model lacks a coupling between spins two steps apart along a row of neighbours, at 9.1 Å, which no order in a merely doubled cell can show. The fit misses the energies by 5.8 meV per spin, where those energies span 38 meV per spin. The spins are Pu 4.0 μB, by the orders' net moments. Spin–orbit coupling is left out, and the functional describes the f moments of Pu badly, so what follows may be far from the truth.", "The chief couplings in meV, each with the first atom's number of such neighbours: Pu–Pu +11.0 (2 at 5.86 Å), +2.9 (4 at 7.43 Å).", "All of one atom's couplings add up to: Pu +33.8 meV.", "In the model this order is stable against every small turn, so no spiral, canting or other order lies lower.", "In a classical Monte Carlo (UppASD) it orders at 60 K, against 131 K in mean field. In one direction its order has next to no stiffness, since its layers or chains are hardly coupled or since couplings cancel, and a lone layer or chain of such spins never quite orders. So the Monte Carlo's figure is only an estimate: the temperature at which the order spreads across the finite sample that was simulated, or across one of its layers. Whether and where the real crystal orders would depend on its anisotropy and on quantum fluctuations, which are left out. The Curie–Weiss temperature is +131 K for these classical spins.", "Magnons, by UppASD's linear spin-wave theory without anisotropy: their band is 34 meV wide, and a softer mode lies below the long waves, so no speed is given for them.", "The remaining notes are on the crystal's structure and ground state.", "The ground state's moments on plutonium are the spins alone, without the orbital moments that spin–orbit coupling brings. The real moments on plutonium, and their order, may be quite different, or they may vanish.", "In r²SCAN+rVV10, a gap as narrow as this crystal's is often half the real one, or less."]}, "run_times": {"this_property": ["r²SCAN+rVV10 single point, 12 runs (spin-polarised): from 52 s (24 atoms, 24 k-points) to 18 min (24 atoms, 32 k-points) on 16 vCPUs, summing to 76 min.", "UppASD, classical Heisenberg Monte Carlo temperature scan with the model's ground state and spin waves (4 spins and 12 couplings per cell, supercells of some thousands of spins): 30 s on 16 vCPUs (AMD EPYC).", "Together these used 20 vCPU-hours."]}}